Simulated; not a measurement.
{"formula": "BaCu4F12", "space_group": "Im-3m", "property": "plasma frequency and Fermi velocity", "method": {"name": "r²SCAN", "program": "The DFT code and BoltzTraP2 26.3.1", "known_error": "In our tests on 28 metals, its plasma frequencies missed the measured ones by 13% in the median and were mostly too high, most of all in the magnets Fe and FeSn, at 1.7 and 2.6 times the measured."}, "notes": ["These are the figures of the magnetic order that is given, and can change much with that order.", "The remaining notes are on the crystal's structure and ground state.", "Without a U, r²SCAN can turn an insulating oxide or halide with moments into a metal.", "r²SCAN can give a metal moments that are too large, or that the real one lacks, and can choose the wrong order."], "caution": "Some of these results are doubtful; see the notes after them.", "values": {"plasma_frequency_eV": null, "rms_fermi_velocity_1e5_m_per_s": null, "resistivity_times_mean_free_path_1e-16_ohm_m2": null}, "structure": {"cell": {"a": 7.769}, "sites": [["Ba", "2a", 0, 0, 0], ["Cu", "8c", 0.25, 0.25, 0.25], ["F", "24h", 0, 0.2459, 0.2459]], "relaxed_in": "r²SCAN", "starting_structure": "a calculated one from the Alexandria database"}, "ground_state": {"method": "r²SCAN", "program": "dft", "energy_above_hull_meV_per_atom": 50, "magnetic_order": "antiferromagnetic", "kind_of_order_is_decided_in_this_method": false}, "notes_on_the_results": {"notes": ["The sums over the Fermi surface are at 300 K, without spin–orbit coupling, averaged over magnetic domains. The plasma frequency is Drude's, unscreened. All electrons are taken to have one mean free path λ, which isn't calculated. Correlations that make electrons heavier are left out. The figures below failed a check, so they are only a guide, and aren't given as values.", "The plasma frequency is 1.88 eV in all directions. The root-mean-square velocity is 4.13 × 10⁵ m/s. On their own k-mesh, these sums have 0.11 states per eV and atom at the Fermi level.", "The resistivity times λ is 66.0 × 10⁻¹⁶ Ω m² in all directions.", "These figures aren't quite converged: between the two densest k-meshes that were used, the lowest, the middle and the highest plasma frequency differ by 0.01, 0.01 and 0.14 eV, and their root mean square by 4%.", "These figures fail our check of the slopes at some points, where the interpolated ones are about 11% too shallow.", "The remaining notes are on the crystal's structure and ground state.", "The magnetic order is in doubt, since the runs that ranked the orders may have filled the orbitals differently.", "In its magnetic order, a distortion strains the crystal by up to 2.3%, which is averaged out in the structure that is given."]}, "run_times": {"this_property": ["r²SCAN single point with band energies, 70 runs (17 atoms, 864 k-points, spin-polarised): from 41 s (bands at 450 k-points) to 2.4 min (bands at 461 k-points) on 16 vCPUs (AMD EPYC), summing to 1.7 h.", "BoltzTraP2, band interpolation and Boltzmann transport, 5 runs (17 atoms, 8 bands): from 4 s (64 irreducible k-points) to 46 s (2,744 irreducible k-points) on 4 vCPUs (AMD EPYC), summing to 66 s.", "BoltzTraP2, band interpolation and Boltzmann transport, 2 runs (17 atoms, 8 bands): 3.2 min (7,657 irreducible k-points) and 20 min (16,128 irreducible k-points) on 32 vCPUs (Intel Xeon).", "Together these used 40 vCPU-hours."]}}